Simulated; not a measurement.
{"formula": "GaAsO4·H2O", "space_group": "C2/c", "property": "spin–orbit splittings at the band edges", "method": {"name": "r²SCAN with spin–orbit coupling", "program": "dft", "known_error": "In our tests on 11 semiconductors with no atom heavier than tellurium, r²SCAN's split-off energies were typically 5% under the measured ones (in Carrier and Wei, arXiv:cond-mat/0403409), while its gaps are usually too narrow, and its spin splittings have had only one test against measurement (Sakano et al., arXiv:1205.3005)."}, "notes": ["The bands, and so the gap, were made self-consistent with spin–orbit coupling, with no atom moved.", "The crystal has an inversion, which with time reversal keeps every level twofold, so no band's spins are split.", "The remaining notes are on the crystal's structure and ground state.", "The gap in r²SCAN is typically 20 to 30% too narrow, by our tests."], "structure": {"cell": {"a": 6.77, "b": 7.961, "c": 7.372, "beta": 114.36}, "sites": [["Ga", "4c", 0.25, 0.25, 0], ["H", "8f", 0.0837, 0.0464, 0.6971], ["As", "4e", 0, 0.4253, 0.25], ["O", "4e", 0, 0.8778, 0.25], ["O", "8f", 0.0198, 0.308, 0.0699], ["O", "8f", 0.2271, 0.4554, 0.8515]], "relaxed_in": "r²SCAN", "starting_structure": "a guess, made by putting other elements into another crystal's structure, and relaxing or resizing it with learned potentials"}, "values": {"r²SCAN_gap_without_the_coupling_eV": 3.91, "r²SCAN_gap_with_the_coupling_eV": 3.91, "valence_top_at": "Γ", "conduction_bottom_at": "Γ", "valence_spin_splitting_meV": 0, "valence_spin_splitting_coefficient_α_eV_Å": 0, "conduction_spin_splitting_meV": 0, "conduction_spin_splitting_coefficient_α_eV_Å": 0}, "ground_state": {"method": "r²SCAN", "program": "dft", "energy_above_hull_meV_per_atom": 0, "magnetic_order": "none"}, "notes_on_the_results": {"notes": ["Without the coupling, neither edge is a threefold level that lies clear of the other bands, so no split-off energy is given."]}, "run_times": {"this_property": ["r²SCAN+SOC single point with band energies (18 atoms, 48 k-points, with a search for the band edges over many further k-points): 10 s on 16 vCPUs (Intel Xeon)."]}}